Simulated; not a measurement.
{"formula": "Li2PdAuCd4", "space_group": "P4/mmm", "property": "optical response and colour of a metal", "method": {"name": "r²SCAN", "program": "dft", "known_error": "In our tests on 21 metals, its reflectance near 633 nm missed the measured one by 4 percentage points in the median, but by 19 to 28 in copper, TiN and AuAl₂, and in an earlier test by 38 in VN."}, "notes": ["The spectrum is that of independent particles, without local fields or spin–orbit coupling. The free electrons' damping isn't calculated, but taken as 0.1 eV. The transitions between bands are smeared by 0.1 eV, and their lifetimes, which would smooth peaks and dips, are left out.", "A reflectance is a flat surface's at normal incidence, and the colour is that of its mirror reflection in daylight. They and ε are means over polarisations. The film is free-standing and has that mean ε, and the sunlight is AM1.5G. The sphere is far smaller than the wavelength, and a value for a range is a mean over photon energy. The dip is the lowest clear local minimum from 390 to 750 nm, and its place is only rough.", "The lowest plasmon is taken as the first energy at which ε₁ rises through zero with an ε₂ under 2, or under 5 if that zero is sharp. The strongest peak of energy loss can lie far higher. Over 8 eV ε₁ often grazes zero, so the plasmon can be many eV wide, and another zero could have counted. Its energy hasn't been tested against measurement."], "structure": {"cell": {"a": 4.54, "c": 6.821}, "sites": [["Li", "1a", 0, 0, 0], ["Li", "1d", 0.5, 0.5, 0.5], ["Pd", "1b", 0, 0, 0.5], ["Au", "1c", 0.5, 0.5, 0], ["Cd", "4i", 0, 0.5, 0.258]], "relaxed_in": "r²SCAN", "starting_structure": "a calculated one from the Alexandria database"}, "values": {"unscreened_plasma_energy_of_free_electrons_eV": 7.78, "least_unscreened_plasma_energy_over_polarisations_eV": 7.7, "polarisation_of_plasmon_and_onset": "none, as they are those of the mean ε", "lowest_plasmon_eV": 8.03, "interband_onset_eV": null, "reflectance_percent": {"450 nm": 41, "550 nm": 75, "633 nm": 86, "650 nm": 87}, "permittivity_at_633_nm": {"ε1": -14, "ε2": 4.6}, "dip_in_reflectance": {"wavelength_nm": 450, "reflectance_percent": 41}, "interband_ε2": {"0.5 eV": 43, "0.75 eV": 23, "1 eV": 22, "1.25 eV": 13, "1.5 eV": 7.3, "2 eV": 3.7, "3 eV": 11, "5 eV": 3.4}, "plasmonic_quality_−ε1/ε2_at_633_nm": 3.1, "colour_CIELAB": {"L*": 89, "a*": 1, "b*": 28, "C*": 28}, "sunlight_absorbed_by_an_opaque_piece_percent": 20, "daylight_through_a_10_nm_film_percent": 53, "width_of_hyperbolic_range_eV": 0.0, "absorption_of_a_small_sphere_in_water_um2_per_um3": {"400 to 700 nm": 29, "700 to 1350 nm": 1.6}, "mean_interband_ε2_from_800_to_2500_nm": 20}, "ground_state": {"method": "r²SCAN", "program": "dft", "energy_above_hull_meV_per_atom": 0, "magnetic_order": "none"}, "notes_on_the_results": {"notes": ["The free electrons' plasma energy is 7.78 eV (7.8 across c and 7.7 along c). With the transitions between bands, the lowest plasmon lies at 8.03 eV, where the mean ε₁ rises through zero and ε₂, with the free electrons' part, is 1.7.", "Up to 8 eV, the mean ε₂ of the transitions between bands has a local peak of 11 at 3.1 eV. It is already over 1 at 0.3 eV, the lowest energy that is looked at, so no onset is given. A clear window, in which it stays under 1 just above the plasmon, is looked for only where the plasmon lies under 5 eV.", "At 633 nm, depending on the polarisation, it reflects 86% across c and 84% along c, a contrast of 2 points.", "Between 0.5 and 5 eV, a small sphere of it in water absorbs with its most prominent peak at 2.50 eV, where its cross-section for each volume is 54 μm² per μm³ and ε is −4.3 + 4.5i for the polarisation that absorbs most. By 5 eV that cross-section has risen further, to 129. The sphere's plasmon needs ε₁ near −3.5 and a small ε₂.", "From 2.78 eV to 2.91 eV, ε₁ is negative for one polarisation and positive for another. But to count as hyperbolic it has to be larger in size than ε₂ in both, and no such range is 0.05 eV wide. Within that stretch it comes nearest at 2.84 eV, where ε is −1.2 + 7.8i across c and 0.61 + 10i along c."]}, "run_times": {"this_property": ["r²SCAN single point with independent-particle optics (8 atoms, 400 k-points, 100-point k-mesh for the optics, 111 bands, k·p interpolation between the k-points): 44 s on 4 vCPUs (AMD EPYC)."]}}